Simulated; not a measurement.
{"formula": "V2NiGe", "space_group": "P4/mmm", "property": "magnetic moments under pressure", "method": {"name": "r²SCAN, from cells of slightly less and more volume with the shape and atoms relaxed, at 0 K", "program": "dft", "known_error": "In our tests of r²SCAN on three strongly magnetic metals, the net moment's fall with pressure was within 12% of the measured one in two of them, but three times too small in YFe₂, and in 29 crystals whose d ln m/d ln V was 1 or more, another meta-GGA found no magnetic order in half, and typically differed by a factor of two in the rest."}, "notes": ["r²SCAN can give V, Cr or Mn moments that are too large, or that the real metal lacks, and may then make it far too soft. In one test, on ten metals in which a third or more of the atoms were of those elements and had at least 1 μB, three bulk moduli were 24 to 43% below the measured ones, and the rest within 18%.", "The remaining notes are on the crystal's structure and ground state.", "r²SCAN can give a metal moments that are too large, or that the real one lacks, and can choose the wrong order."], "caution": "Some of these results are doubtful; see the notes after them.", "structure": {"cell": {"a": 3.573, "c": 4.003}, "sites": [["V", "2e", 0, 0.5, 0.5], ["Ni", "1a", 0, 0, 0], ["Ge", "1c", 0.5, 0.5, 0]], "relaxed_in": "r²SCAN", "starting_structure": "a calculated one from the Alexandria database"}, "values": {"log_moment_slope_with_log_volume": 2.67, "hydrostatic_bulk_modulus_GPa": 169}, "ground_state": {"method": "r²SCAN", "program": "dft", "energy_above_hull_meV_per_atom": 16, "magnetic_order": "antiferromagnetic"}, "notes_on_the_results": {"notes": ["With 2% less and more volume (steps of 0.02 in ln V), and the shape and atoms relaxed, in the same magnetic order, the pressure changes by +3.53 and −3.21 GPa, which is a bulk modulus of 169 GPa. Each 1% of volume changes a by 0.38% and c by 0.23%.", "The integral of the spin density's size, which is 0.65 μB per atom, changes by −5.41% when squeezed and by +5.27% when stretched, so d ln m/d ln V is 2.67.", "Its elastic constants didn't settle whether the structure is mechanically stable, and these results are for it with its symmetry kept."]}, "run_times": {"this_property": ["r²SCAN relaxation in a fixed cell, 7 runs (8 atoms, 864 k-points, spin-polarised, 1 step): 6 to 20 s each on 16 vCPUs, summing to 90 s."]}}